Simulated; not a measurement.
{"formula": "Zn2TeSe", "space_group": "P-4m2", "property": "point defect", "of": {"defect": "Ni on Zn's site"}, "method": {"name": "HSE06 supercell at one k-point, with the atoms held where r²SCAN+rVV10 left them after a search in PBEsol, and corrected for its size", "program": "VASP 6.6.1, with our DFT code for the band gap and the permittivities, and pydefect 0.10.1 for the correction", "known_error": "Twelve levels of V to Ni in five semiconductors, none an oxide or halide, lay 0.2 eV too near the valence band on average and up to 0.75."}, "notes": ["Charges from +2 to −2 were calculated, in a supercell of 48 atoms whose images lie 11.0 Å apart. There, at one mean-value k-point, away from Γ, VASP relaxed 21 defect structures with PBEsol, and then, with r²SCAN+rVV10, the best at each charge that the defect held. A relaxation stops, often at its first step in the second functional, once it is predicted to gain under 4 meV more in the first or 8 meV in the second, and that gain is counted. One that runs out of steps may have up to 50 meV left. The size correction (after Kumagai and Oba) uses a static permittivity of 9.9 to 10.1 by axis.", "Where Ni has a partly filled d or f shell, its levels are less sure, since its structures and spins are r²SCAN's, and a hybrid too can misplace such a shell.", "An electron that might trap itself beside it wasn't sought. Only the nearest neighbours are listed, so longer bonds may be left out.", "The remaining notes are on the crystal's structure and ground state.", "The gap in r²SCAN+rVV10 is typically 20 to 30% too narrow, by our tests.", "With spin–orbit coupling a gap in r²SCAN+rVV10 is usually too narrow, so it needn't be nearer the real one than the gap without."], "caution": "The crystal's structure or ground state is in some doubt; see the notes after the results.", "values": {"host_band_gap_eV": 1.99, "stable_charges": [0, -1], "transition_levels": [{"charges": "0/-1", "above_valence_band_eV": 1.4, "below_conduction_band_eV": 0.59}]}, "structure": {"cell": {"a": 4.152, "c": 5.847}, "sites": [["Zn", "2g", 0, 0.5, 0.2686], ["Te", "1a", 0, 0, 0], ["Se", "1c", 0.5, 0.5, 0.5]], "relaxed_in": "r²SCAN+rVV10", "starting_structure": "an ordered model of a disordered alloy, made by putting other elements into a structure from the Materials Project or the Crystallography Open Database and relaxing it with the learned potential PET-OMat"}, "ground_state": {"method": "r²SCAN+rVV10", "program": "our DFT code", "energy_above_hull_meV_per_atom": 25, "magnetic_order": "none"}, "repeats": [{"of": "the study of a defect in HSE06", "report": ["Our DFT code repeated one HSE06 run for each charge that counts, on the structure that was picked from VASP's runs, with its own PAW files. Counting from the valence-band top, it has (0/−1) at 1.40 eV (1.40 eV). VASP's values are in brackets. The gap, the step from the supercell's k-point to the true valence-band top and the permittivity weren't repeated. Our DFT code's orbitals weren't examined, so VASP's runs decide which states count.", "VASP finds no donor level, and the states that our DFT code repeated give none."], "run_times": {"this_calculation": ["Our DFT code, HSE06 single point, 4 runs (48 atoms, 1 k-point): from 69 s to 6.5 min (spin-polarised, charged cell) on 16 vCPUs (AMD EPYC), summing to 16 min.", "pydefect, finite-size charge corrections, 2 runs: 2 s each on 4 vCPUs (Intel Xeon).", "Our DFT code, r²SCAN+rVV10 single point with band energies (4 atoms, 245 k-points, bands at 26 k-points): 8 s on 4 vCPUs (AMD EPYC).", "Together these used 4.2 vCPU-hours."]}}], "notes_on_the_results": {"notes": ["VASP then ran HSE06 on three of the defect's structures and on the perfect cell, with the atoms held. Those are the states that were stable in r²SCAN or might become so, and the hybrid hasn't tested any other charge. The valence-band top is the perfect cell's highest level, moved by r²SCAN's step from its k-point to the true top, and the gap of 2.0 eV is HSE06's by our DFT code. These values leave out spin–orbit coupling, which narrows the ground state's gap by 0.23 eV.", "As the Fermi level rises through the gap, the defect's charge goes from 0 to −1. (0/−1) lies 1.40 eV above the valence-band top and 0.59 eV below the conduction-band bottom. No positive state was found to be stable in the gap (though the crossing (+1/0) lies only 0.35 eV inside the valence band).", "Counting from the valence-band top, the study from r²SCAN+rVV10's energies, in the same gap, has (0/−1) at 1.44 eV.", "At a charge of 0, with two unpaired electrons and 83% of the atoms' spin on one Ni, it has 2 Se at 2.40 Å and 2 Te at 2.58 Å, where Zn had 2 Se at 2.48 Å and 2 Te at 2.60 Å. At a charge of −1, with one unpaired electron and 95% of the atoms' spin on one Ni, it has 2 Se at 2.40 Å and 2 Te at 2.54 Å, where Zn had 2 Se at 2.48 Å and 2 Te at 2.60 Å.", "The remaining notes are on the crystal's structure and ground state.", "Another structure of this formula, one from Alexandria in space group I-42d, lies 11 meV per atom below the crystal."]}, "run_times": {"this_property": ["Our DFT code, r²SCAN single point, 2 runs (4 atoms): 8 s (96 k-points) and 14 s (392 k-points) on 4 vCPUs (Intel Xeon).", "Our DFT code, r²SCAN single point with band energies, 3 runs (4 atoms): from 7 s (96 k-points, bands at 3 k-points) to 19 s (96 k-points, bands at 78 k-points) on 4 vCPUs (Intel Xeon), summing to 35 s.", "Our DFT code, HSE06 single point with band energies (4 atoms, 108 k-points, bands at 1 k-point): 13 s on 16 vCPUs (AMD EPYC).", "Our DFT code, r²SCAN DFPT Γ-point phonons, permittivity and Born charges with their ground state (4 atoms, 150 k-points, 968-point k-mesh for the density and further k-points of its own for the field's response): 1.9 min on 4 vCPUs (Intel Xeon).", "pydefect, finite-size charge corrections, 24 runs: 2 to 3 s each on 4 vCPUs (Intel Xeon), summing to 50 s.", "Its runs, timed or not, include those on the perfect crystal, and the semilocal search for the defect's structures."]}}